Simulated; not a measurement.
{"formula": "CoCuSb", "space_group": "P4/nmm", "property": "orbital make-up of the electronic states", "method": {"name": "r²SCAN, with Löwdin's projections of the states", "program": "our DFT code", "known_error": "In our tests on 61 crystals, our DFT code and VASP agreed within 0.05 eV on a centre and 1 point on a share nine times in ten, but another choice of orbitals often changes a share by 10 to 60% of itself, and typically moves a centre by 0.1 eV, or by 0.3 for an early metal's d and 0.7 for a metal's p."}, "notes": ["Our DFT code projects the states on free atoms' orbitals, made orthogonal by Löwdin's method, and our own script averages over energy, so counts and shares are approximate.", "A shell's centre is the mean energy of the middle 80% of its filled states, over all its element's atoms, and its marks are the means around their 10% and 90% points. Its count includes its share of the bonds, so a formally empty shell has one too.", "Energies are from the Fermi level, and states are counted down to −12 eV, or −17 for Sb 5s and Sb 5p. A shell may have gaps between its marks, so its centre is a mean and needn't be a level. Weight in a distant band can pull a mark far out, and the centre too.", "Densities of states are of both spins, and are converged to about 5%, except beside narrow peaks and in dips. Those at the Fermi level are averaged over about 0.1 eV, so beside a steep edge they take in its tail.", "The rest of the states lies in shells that aren't named, such as most elements' outer s, or in no orbital, as between the atoms. Most metals' empty p shells aren't projected on, so their neighbours' counts and shares take in part of that weight.", "These states are calculated without spin–orbit coupling, which would split Sb 5p.", "The remaining notes are on the crystal's structure and ground state.", "r²SCAN puts the magnetic metals Cr, Fe and Co too low in energy beside many of their compounds, so one that has been made can seem unstable, most of all where that element is among its competing phases.", "r²SCAN can give a metal moments that are too large, or that the real one lacks, and can choose the wrong order."], "structure": {"origin_choice": 2, "cell": {"a": 3.948, "c": 6.004}, "sites": [["Co", "2a", 0.75, 0.25, 0], ["Cu", "2c", 0.25, 0.25, 0.2726], ["Sb", "2c", 0.25, 0.25, 0.7136]], "relaxed_in": "r²SCAN", "starting_structure": "a calculated one from the Alexandria database"}, "values": {"filled_shells": {"Co 3d": {"electrons_per_atom": 7.9, "centre_eV": -2.25, "lower_mark_eV": -4.3, "upper_mark_eV": -0.7}, "Cu 3d": {"electrons_per_atom": 9.7, "centre_eV": -3.14, "lower_mark_eV": -4.3, "upper_mark_eV": -1.8}, "Sb 5s": {"electrons_per_atom": 1.7, "centre_eV": -9.86, "lower_mark_eV": -11.6, "upper_mark_eV": -3.5}, "Sb 5p": {"electrons_per_atom": 3.7, "centre_eV": -3.93, "lower_mark_eV": -6.5, "upper_mark_eV": -0.9}}, "states_at_the_fermi_level_per_eV_per_atom": 0.35, "mean_states_per_eV_per_atom_in_ranges_from_the_fermi_level": {"−1.5 to 0 eV": 0.92, "−0.3 to 0 eV": 0.33, "0 to 0.3 eV": 0.43, "0 to 1.5 eV": 0.5}, "shares_at_the_fermi_level_percent": {"Co 3d": 51, "Sb 5p": 27, "Cu 3d": 9, "Sb 5s": 2, "the rest": 11}, "states_at_the_fermi_level_per_eV_per_atom_of_its_element": {"Co 3d": 0.54, "Cu 3d": 0.098, "Sb 5s": 0.022, "Sb 5p": 0.28}}, "ground_state": {"method": "r²SCAN", "program": "our DFT code", "energy_above_hull_meV_per_atom": 126, "magnetic_order": "ferromagnetic"}, "notes_on_the_results": {"notes": ["Within 1.5 eV of the Fermi level the density of states, per eV and atom and averaged over about 0.1 eV, is highest (1.49) at −1.15 eV. Within 1.5 eV of the Fermi level it is lowest (0.33) at −0.10 eV."]}, "run_times": {"this_property": ["Our DFT code, r²SCAN single point with density of states (6 atoms, 486 k-points, 3,179-point k-mesh for the density of states, spin-polarised): 32 s on 16 vCPUs (AMD EPYC)."]}}